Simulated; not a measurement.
{"film": "amorphous Ga–Zn oxide (Ga:Zn = 1:5)", "defect": "one added Cl", "series": "Added Cl atoms in amorphous Ga–Zn oxide (Ga:Zn = 1:5), from site to site", "method": "Plane-wave PAW DFT in our DFT code, at the one k-point (¼, ¼, ¼) and at the film's own fixed lattice. r²SCAN found the structures, with the middle of a smooth cutoff at 330 eV in the searches and then at 540 eV. HSE06, DD-PBE0 and HISS are single points at those structures, at 510 eV. DD-PBE0 has 1/ε∞ = 0.288 of exact exchange, by the film's calculated ε∞, and HISS is a double range-separated hybrid. An even number of electrons was relaxed without spin, and then tested for a lower magnetic state in r²SCAN, but not in the hybrids. \"HSE06, relaxed\" is no single point, but has each structure converged again in HSE06. At each charge DFT relaxed starting structures about the site. Where a first round of those gave a form of the wanted sort, with an even number of electrons, a learned potential proposed more. The lowest form of that sort was taken, which needn't be the lowest in the cell. Where hops were searched, it then settled, step by step, into any lower minimum that it reaches with its charge kept, either over less than 0.2 eV or, if that minimum is no hop away, by a way no higher than its lowest hop. The film wasn't annealed about it. Only the ion Cl⁻ was searched, between the film's atoms or in the place of an O that it pushes out. The first starts lay within about 3.5 Å of the chosen O, and were followed wherever they relaxed to. A formation energy has the Fermi level at the same method's conduction edge, counts Cl from ½Cl₂ at rest, and has Kumagai and Oba's correction for a charge's images. The edges are from a 2×2×2 mesh through Γ. Electrons that spread over more than a quarter of the atoms are the band's, and give no value. Atoms' charges and spins, lengths and harmonic wavenumbers are r²SCAN's, the last with all but the defect's own atoms held. A free energy adds the ideal gases, those atoms' modes and an O₂'s spin states, less the chosen O's three modes for each O of the film that those atoms include or replace, and no other change in the film's vibrations or edges. To see whether the glass itself had relaxed, each of r²SCAN's forms was undone and relaxed, which can miss a gain. A form one hop away wasn't, and may include one. It's the end of a hop that was recorded, and others may end lower. In, Ga and Zn count as bonded to O, F or N within 2.65, 2.35 and 2.5 Å, and to Cl within 0.35 more. Two anions are bonded within 2.1 Å, or 2.3 with Cl. A metal's count of O leaves out an added O₂. Its bond to O is broken or made if it passes that length by 0.15 Å on both sides. Coordinates are in Å from the middle of the defect's anions, or from the O that has most of a lone hole, as are a form's distances to the chosen site and to other forms. The film's change leaves out any atom that is added or taken out, with its bonds.", "film's_making": "The film is modelled by 7 cubic, periodic and stoichiometric cells of 150 atoms, with no surface and no hydrogen of their own. A learned potential cooled each from a melt, at 30 K/ps from 1,900 to 700 K, at no pressure. Most compositions were cooled more slowly, but those like this one then tend to crystallise. 1 more of this film's cells was dropped for beginning to crystallise. r²SCAN relaxed the cells to zero pressure, though a cube keeps a shear stress of about 1 GPa, and aged them: it put a vacancy (neutral, and +2) or a proton at each O, or a hydride beside each metal atom, relaxed, undid that and relaxed again, and kept any form that was over 0.04 eV lower with no O–O or metal–metal bond. A wider search can still find lower ones. A sputtered or ALD film isn't made so, and its structure may differ.", "known_errors": "At 30 sites of ten such defects in three compositions, r²SCAN's search was repeated with up to twice the starts and other random shakes. Of their 55 forms, 51 kept their energy within 0.05 eV. The other four differed by 0.3 to 0.5 eV (20 to 35% of r²SCAN's mean gap), two each way, so a search can miss a lower form. In cells four times as large, relaxed again in r²SCAN at the lower cutoff and with no new search, 55 formation energies moved by 0.13 eV, and 39 levels by 0.12 (root mean squares; both about 9% of that gap). Those of charged added O, of two holes and of two trapped electrons moved by up to 0.5. At the same structures, 16 r²SCAN levels differed in VASP by 0.04 eV, and 47 formation energies by 0.08 (root mean squares; 3 and 6% of that gap).", "lab_check": "No energy or level of this defect in an amorphous film was compared with a measurement, so those and their trends with composition are unchecked. In crystals, the enthalpies of making ZnCl₂, GaCl₃ and InCl₃ from their metals' oxides and Cl₂, with O₂ given off, were compared with measured ones, at 298 K and with r²SCAN's harmonic modes. HSE06's were 0.06 eV off for each Cl (a root mean square; 25% of these small enthalpies), within our bar of 0.2 eV, r²SCAN's 28%, DD-PBE0's 24% and HISS's 9%. HSE06's changes between metals were off by 12% of the measured changes, within our bar of 50%. None has dispersion, which would lower these open crystals, so errors may cancel there. HSE06's gap of amorphous InGaZnO₄ is 21% under measured ones, and DD-PBE0's and HISS's are 8 to 9% over.", "cell": {"atoms": "Ga12 Zn60 O78", "side_Å": 12.34, "film's_density_g/cm³": 5.27}, "site": "cell 5, site 117, an O that was chosen at random, apart from its cell's others", "cell's_gap_eV": {"r²SCAN": 1.3, "HSE06": 2.52, "DD-PBE0": 3.59, "HISS": 3.4, "HSE06, relaxed": 2.54}, "calculated_static_permittivity_in_the_correction": 11.1, "charges": [{"charge": "−1", "starting_structures": "45", "it_is": "a chloride ion", "its_anions": [{"atom": "Cl", "its_metals_(and_how_many_O_each_has)": "Zn at 2.37 Å (4 O), Zn at 2.41 Å (4 O), Zn at 2.81 Å (4 O)", "Bader_charge_e": -0.67}], "from_the_chosen_site_Å": 3.2, "film's_change": {"furthest_move": "Zn by 0.77 Å", "move_over_0.5_Å": "1 Zn and 1 O", "bonds_broken": "2 Zn–O", "bonds_made": "1 Zn–O"}, "atoms_within_3.5_Å_xyz": "Cl 0.00 0.00 0.00; Zn -0.77 1.59 1.59; Zn -2.27 -0.74 0.31; Zn 0.12 1.98 -1.99; O 1.68 -2.08 -1.20; O 1.46 2.26 1.26; O -0.04 0.16 -2.97; O -1.55 -2.00 1.70; Ga 2.11 -2.14 0.65; Zn 1.79 0.74 2.39; Zn 1.58 -0.73 -2.58; O -2.65 0.85 1.50; O -0.12 0.55 3.15; O -2.78 -0.35 -1.68; O 2.55 -0.92 1.95; O -1.69 2.44 -1.59; O 1.96 2.15 -1.70; Zn -0.34 -1.37 3.11", "its_own_atoms'_wavenumbers_cm⁻¹": [246, 204, 154], "formation_energy_eV": {"r²SCAN": -1.26, "HSE06": -1.21, "DD-PBE0": -1.75, "HISS": -1.88, "HSE06, relaxed": -1.22}, "of_which_the_images'_correction_in_r²SCAN_eV": 0.11, "to_add_for_a_free_energy_eV": {"against": "1 bar of Cl₂", "100 °C": 0.34}}], "note_on_the_runs": "A run of rough relaxations has up to four, with the time of all and the steps of the longest.", "run_times": ["rough r²SCAN relaxations of a search, in our DFT code, 14 runs (150 to 151 atoms): 62 to 1,032 s each on 4 vCPUs (AMD EPYC, Intel Xeon).", "relaxations with a learned potential, and not DFT (151 atoms): 4 s on one shared H100.", "r²SCAN relaxation and single point, in our DFT code, 3 runs (150 to 151 atoms): 203 to 359 s each on 8 vCPUs (AMD EPYC, Intel Xeon).", "single points in HSE06, DD-PBE0, HISS, with the search for lower states, in our DFT code (151 atoms): 36 s on one H100.", "HSE06 relaxation and single point, in our DFT code (151 atoms): 19 s on one H100.", "r²SCAN force constants by finite differences, in our DFT code, 2 runs (150 to 151 atoms): 154 to 180 s each on 8 vCPUs (AMD EPYC).", "the molecule Cl₂ in each method, with its modes, in our DFT code (2 atoms): 319 s on 8 vCPUs (Intel Xeon).", "single points in HSE06, DD-PBE0, HISS, with the search for lower states, in our DFT code (150 atoms): 496 s on 16 vCPUs (AMD EPYC).", "HSE06 relaxation and single point, in our DFT code (150 atoms): 290 s on 16 vCPUs (AMD EPYC).", "single points in r²SCAN, HSE06, DD-PBE0, HISS, with the search for lower states, in our DFT code (150 atoms): 4,962 s on 16 vCPUs (Intel Xeon).", "single points in HSE06, with the search for lower states, in our DFT code (150 atoms): 33 s on one H100."]}